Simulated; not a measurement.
{"formula": "Ca3Ga3Ge2", "space_group": "Cmcm", "property": "Bader charges", "method": {"name": "r²SCAN, with Bader's analysis of the density", "program": "our DFT code", "known_error": "In our tests on over 100 crystals, our DFT code's and VASP's mean charges of an element differed by 0.01 e in the median, and by about 0.3 e at most, in perchlorates, where our DFT code's match a calculation with all the electrons."}, "notes": ["Sites are numbered by element in the order of the structure's list, and are given only where an element's atoms differ by 0.05 e or more.", "A Bader charge is not an oxidation state: in a salt it's usually smaller, and in an alloy it also counts how the atoms share the space.", "Our own script averages the atoms' charges, and gives any maximum of the density on a bond between two like atoms of a non-metal or metalloid to those atoms.", "Electrons between the atoms, as in an electride, count as an atom's unless the density has a maximum there."], "structure": {"cell": {"a": 4.092, "b": 11.449, "c": 15.918}, "sites": [["Ca", "4c", 0, 0.0569, 0.25], ["Ca", "8f", 0, 0.3484, 0.0918], ["Ga", "4c", 0, 0.7861, 0.25], ["Ga", "8f", 0, 0.0631, 0.0591], ["Ge", "8f", 0, 0.3509, 0.6182]], "relaxed_in": "r²SCAN", "starting_structure": "a calculated one from the Alexandria database"}, "values": {"mean_charges_e": {"Ca": 1.38, "Ga": -0.58, "Ge": -1.2}, "charges_of_unlike_sites_e": {"Ga1": -0.78, "Ga2": -0.47}, "mean_basin_volumes_Å3": {"Ca": 15.1, "Ga": 27.0, "Ge": 30.1}}, "ground_state": {"method": "r²SCAN", "program": "our DFT code", "energy_above_hull_meV_per_atom": 52, "magnetic_order": "none"}, "run_times": {"this_property": ["Our DFT code, r²SCAN single point with Bader charges (16 atoms, 288 k-points): 32 s on 16 vCPUs (Intel Xeon)."]}}